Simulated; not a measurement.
{"formula": "MnCo4Sn6", "space_group": "Cm", "property": "orbital make-up of the electronic states", "method": {"name": "r²SCAN, with Löwdin's projections of the states", "program": "our DFT code", "known_error": "In our tests on 61 crystals, our DFT code and VASP agreed within 0.05 eV on a centre and 1 point on a share nine times in ten, but another choice of orbitals often changes a share by 10 to 60% of itself, and typically moves a centre by 0.1 eV, or by 0.3 for an early metal's d and 0.7 for a metal's p."}, "notes": ["Our DFT code projects the states on free atoms' orbitals, made orthogonal by Löwdin's method, and our own script averages over energy, so counts and shares are approximate.", "A shell's centre is the mean energy of the middle 80% of its filled states, over all its element's atoms, and its marks are the means around their 10% and 90% points. Its count includes its share of the bonds, so a formally empty shell has one too.", "Energies are from the Fermi level, and states are counted down to −12 eV, or −17 for Sn 5s and Sn 5p. A shell may have gaps between its marks, so its centre is a mean and needn't be a level. Weight in a distant band can pull a mark far out, and the centre too.", "Densities of states are of both spins, and are converged to about 5%, except beside narrow peaks and in dips. Those at the Fermi level are averaged over about 0.1 eV, so beside a steep edge they take in its tail.", "The rest of the states lies in shells that aren't named, such as most elements' outer s, or in no orbital, as between the atoms. Most metals' empty p shells aren't projected on, so their neighbours' counts and shares take in part of that weight.", "These states are calculated without spin–orbit coupling, which would split Sn 5p.", "The remaining notes are on the crystal's structure and ground state.", "r²SCAN puts the magnetic metals Cr, Fe and Co too low in energy beside many of their compounds, so one that has been made can seem unstable, most of all where that element is among its competing phases. r²SCAN puts grey tin, the reference for Sn, about 0.1 eV per atom too far below white tin, the metal (against the real difference in Mehl et al., arXiv:2010.07168). So a metal's formation energy can be about 0.1 eV too high for each Sn atom, as our fit to measured intermetallics also finds, with a wide scatter. That changes its energy above the hull only where elemental Sn is a competing phase.", "r²SCAN can give a metal moments that are too large, or that the real one lacks, and can choose the wrong order."], "caution": "The crystal's structure or ground state is in some doubt; see the notes after the results.", "values": {"filled_shells": {"Mn 3d": {"electrons_per_atom": 5.4, "centre_eV": -3.79, "lower_mark_eV": -4.6, "upper_mark_eV": -2.0}, "Co 3d": {"electrons_per_atom": 8.1, "centre_eV": -1.89, "lower_mark_eV": -3.6, "upper_mark_eV": -0.9}, "Sn 5s": {"electrons_per_atom": 1.5, "centre_eV": -7.88, "lower_mark_eV": -10.7, "upper_mark_eV": -3.5}, "Sn 5p": {"electrons_per_atom": 2.7, "centre_eV": -3.89, "lower_mark_eV": -8.3, "upper_mark_eV": -1.4}}, "states_at_the_fermi_level_per_eV_per_atom": 0.43, "mean_states_per_eV_per_atom_in_ranges_from_the_fermi_level": {"−1.5 to 0 eV": 0.95, "−0.3 to 0 eV": 0.37, "0 to 0.3 eV": 0.52, "0 to 1.5 eV": 0.61}, "shares_at_the_fermi_level_percent": {"Co 3d": 65, "Sn 5p": 22, "Mn 3d": 5, "Sn 5s": 4, "the rest": 4}, "states_at_the_fermi_level_per_eV_per_atom_of_its_element": {"Mn 3d": 0.25, "Co 3d": 0.77, "Sn 5s": 0.029, "Sn 5p": 0.18}}, "structure": {"cell": {"a": 9.311, "b": 9.24, "c": 6.584, "beta": 134.96}, "sites": [["Mn", "2a", 0, 0, 0], ["Co", "2a", 0.2175, 0, 0.854], ["Co", "2a", 0.558, 0, 0.845], ["Co", "4b", 0.0366, 0.3264, 0.1372], ["Sn", "2a", 0.5206, 0, 0.433], ["Sn", "2a", 0.8451, 0, 0.4244], ["Sn", "4b", 0.2176, 0.2544, 0.9938], ["Sn", "4b", 0.2456, 0.1656, 0.5608]], "relaxed_in": "r²SCAN", "starting_structure": "a calculated one from the Alexandria database"}, "ground_state": {"method": "r²SCAN", "program": "our DFT code", "energy_above_hull_meV_per_atom": 124, "magnetic_order": "antiferromagnetic", "kind_of_order_is_decided_in_this_method": false}, "notes_on_the_results": {"notes": ["Within 1.5 eV of the Fermi level the density of states, per eV and atom and averaged over about 0.1 eV, is highest (2.20) at −1.20 eV. It stays above half of that from −2.48 to −0.93 eV, which reaches beyond those 1.5 eV. Within 1.5 eV of the Fermi level it is lowest (0.24) at −0.35 eV.", "The remaining notes are on the crystal's structure and ground state.", "The magnetic order is undecided, since the lowest states are too close to rank with confidence."]}, "run_times": {"this_property": ["Our DFT code, r²SCAN single point with density of states (22 atoms, 144 k-points, 700-point k-mesh for the density of states, spin-polarised): 8.3 min on 16 vCPUs (AMD EPYC)."]}}